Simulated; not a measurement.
{"formula": "C4H4B2N20", "space_group": "P-1", "property": "refractive index and optical absorption", "method": {"name": "r²SCAN+rVV10 by independent particles, moved to HSE06's gap, without excitons, local fields, phonons or spin–orbit coupling", "program": "dft", "known_error": "In our tests on three crystals of molecules or rare-gas atoms the refractive index was 6 to 9% too high, partly because their relaxed cells are denser than the measured ones."}, "notes": ["Local fields, which are strong in a molecule or a molecular ion, would lower the index most along its bonds, and can halve the birefringence.", "The onsets rest on HSE06's gap, which is too narrow in such crystals, and leave out excitons, which lower a real edge and so take back much of that error, or reverse it. In our two tests, that gap lay 0.3 and 0.4 eV above the measured edge of absorption.", "Coordinates of k are in the reciprocal axes of the conventional cell.", "The remaining notes are on the crystal's structure and ground state.", "In a crystal of molecules, the gap in r²SCAN+rVV10 was typically 35 to 45% narrower than by G₀W₀ in our tests."], "values": {"refractive_index_at_long_wavelengths": 1.87, "electronic_permittivity": 3.49, "refractive_index_at_589_nm": 1.94, "refractive_index_at_589_nm_by_polarisation": {"at 37° from b": 1.84, "nearly perpendicular to the bc plane": 1.96, "at 13° from c": 2.02}, "birefringence_at_long_wavelengths": 0.177, "birefringence_at_589_nm": 0.175, "abbe_number": 13, "onset_of_direct_absorption_at_1_per_μm_eV": 2.98, "onset_above_band_gap_eV": 0.07, "onset_of_direct_absorption_at_10_per_μm_eV": 3.29, "direct_absorption_at_589_nm_per_μm": 0, "efficiency_of_an_ideal_solar_cell_0.5_μm_thick_by_direct_absorption_percent": 4.3}, "structure": {"cell": {"a": 6.69, "b": 7.056, "c": 8.08, "alpha": 65.34, "beta": 84.32, "gamma": 85.09}, "sites": [["C", "2i", 0.008, 0.4553, 0.1778], ["C", "2i", 0.1463, 0.417, 0.9193], ["H", "2i", 0.0165, 0.419, 0.3208], ["H", "2i", 0.2643, 0.3485, 0.8574], ["B", "2i", 0.3274, 0.2187, 0.2202], ["N", "2i", 0.1249, 0.7374, 0.3666], ["N", "2i", 0.1522, 0.3739, 0.0965], ["N", "2i", 0.1712, 0.8898, 0.3641], ["N", "2i", 0.1911, 0.8963, 0.9055], ["N", "2i", 0.2171, 0.045, 0.3774], ["N", "2i", 0.3611, 0.8711, 0.9027], ["N", "2i", 0.3871, 0.2986, 0.5986], ["N", "2i", 0.4058, 0.3166, 0.4518], ["N", "2i", 0.4368, 0.3453, 0.2926], ["N", "2i", 0.4582, 0.1509, 0.0902]], "relaxed_in": "r²SCAN+rVV10", "starting_structure": "a measured one from the Crystallography Open Database"}, "ground_state": {"method": "r²SCAN+rVV10", "program": "dft", "energy_above_hull_meV_per_atom": 525, "magnetic_order": "none"}, "notes_on_the_results": {"notes": ["Every transition is moved up by 0.91 eV, which makes the least direct gap 2.96 eV, as in HSE06. The band gap in HSE06 is 2.91 eV, and without phonons nothing is absorbed between the two.", "The transition across r²SCAN+rVV10's least direct gap, at the zone-boundary point k = (0, 0, 0.5), is forbidden or nearly so: its Kane energy 2|p|²/m is under 0.01 eV. No transition at that point up to 3.0 eV higher has a mean Kane energy of 1 eV.", "Some polarisation reaches 1 per μm at 2.96 eV, and at 3.07 eV all of them do, a spread of 0.11 eV. The first polarisation lies at 53° from b and the last at 19° from c, 76° apart.", "Up to 10 eV, the mean ε₂, smoothed by 0.1 eV, has 6 peaks, of which the lowest in energy and the most prominent are 1.2 at 3.4 eV, 2.2 at 5.2 eV, 11 at 7.1 eV and 1.5 at 8.7 eV.", "Sunlight (AM1.5G) offers 2.4 mA/cm² above the band gap of 2.91 eV, of which a film 500 nm thick on a mirror, with no reflection at its front, absorbs 1.8 by direct transitions. With only the radiative loss of a perfect absorber with that gap, a film's efficiency would be 4.3%.", "The remaining notes are on the crystal's structure and ground state.", "Its volume ends 5% smaller than in the measured structure from which it began. The calculation leaves out thermal and zero-point expansion."]}, "run_times": {"this_property": ["HSE06 single point with band energies (30 atoms, 36 k-points, bands at 6 k-points): 20 s on 16 vCPUs (AMD EPYC).", "r²SCAN+rVV10 single point with independent-particle optics (30 atoms, 60 k-points, 143 bands, k·p interpolation between the k-points): 19 s on 16 vCPUs (AMD EPYC).", "r²SCAN+rVV10 single point with independent-particle optics (30 atoms, 60 k-points, 1 k-point for the optics, 41 empty bands): 38 s on 16 vCPUs (Intel Xeon).", "Together these used 21 vCPU-minutes."]}}